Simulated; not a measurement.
{"formula": "C10H18O6", "space_group": "P2_1/c", "property": "effective masses", "method": {"name": "r²SCAN+rVV10 without spin–orbit coupling or phonons, as the bare bands' conductivity masses, averaged over each edge's carriers at 300 K", "program": "The DFT code and BoltzTraP2 26.3.1", "known_error": "We have no test on crystals of molecules, whose masses depend strongly on the functional, and whose real carriers often hop as small polarons."}, "notes": ["A carrier's mass is the harmonic mean over directions.", "The distance to the next band is the least at one k-point, among the states within 0.1 eV of the edge.", "Coordinates of k are in the reciprocal axes of the conventional cell.", "The remaining notes are on the crystal's structure and ground state.", "In a crystal of molecules, the gap in r²SCAN+rVV10 was typically 35 to 45% narrower than by G₀W₀ in our tests."], "structure": {"cell": {"a": 6.375, "b": 5.828, "c": 14.382, "beta": 116.2}, "sites": [["C", "4e", 0.0603, 0.1631, 0.3423], ["C", "4e", 0.1316, 0.5171, 0.0135], ["C", "4e", 0.1591, 0.5422, 0.914], ["C", "4e", 0.1967, 0.7061, 0.1829], ["C", "4e", 0.2302, 0.7233, 0.0848], ["H", "4e", 0.0714, 0.1312, 0.2696], ["H", "4e", 0.0673, 0.6973, 0.8742], ["H", "4e", 0.1442, 0.6209, 0.5436], ["H", "4e", 0.2531, 0.6327, 0.7262], ["H", "4e", 0.2522, 0.142, 0.9599], ["H", "4e", 0.3018, 0.012, 0.8013], ["H", "4e", 0.3105, 0.1713, 0.6386], ["H", "4e", 0.3434, 0.5668, 0.9324], ["H", "4e", 0.4163, 0.74, 0.1053], ["O", "4e", 0.1928, 0.1313, 0.8848], ["O", "4e", 0.2587, 0.1879, 0.5641], ["O", "4e", 0.3402, 0.5216, 0.2437]], "relaxed_in": "r²SCAN+rVV10", "starting_structure": "a measured one from the Crystallography Open Database"}, "values": {"electron_mass_mₑ": 1.0, "electron_masses_by_direction_mₑ": {"at 9° from c": 0.82, "along b": 0.96, "at 9° from the normal to the bc plane": 1.6}, "electron_density_of_states_mass_mₑ": 1.0, "effective_density_of_conduction_states_at_300_K_per_cm3": 2.7e+19, "conduction_bottom_at": "Γ", "distance_to_the_next_conduction_band_eV": 0.41, "hole_mass_mₑ": 2.1, "hole_masses_by_direction_mₑ": {"at 7° from a": 1.0, "along b": 4.3, "at 7° from the normal to the ab plane": 5.3}, "hole_density_of_states_mass_mₑ": 2.4, "effective_density_of_valence_states_at_300_K_per_cm3": 9.3e+19, "valence_top_at": "zone-boundary point k = (0.5, 0, 0)", "distance_to_the_next_valence_band_eV": 0.0}, "ground_state": {"method": "r²SCAN+rVV10", "program": "dft", "energy_above_hull_meV_per_atom": 147, "magnetic_order": "none"}, "notes_on_the_results": {"notes": ["The remaining notes are on the crystal's structure and ground state.", "Its volume ends 6% smaller than in the measured structure from which it began. The calculation leaves out thermal and zero-point expansion."]}, "run_times": {"this_property": ["r²SCAN+rVV10 single point with band energies, 6 runs (68 atoms, 24 k-points): from 12 s (bands at 27 k-points) to 43 s (bands at 320 k-points) on 16 vCPUs (AMD EPYC), summing to 2.8 min.", "BoltzTraP2, band interpolation and Boltzmann transport (68 atoms, 6 bands, 506 irreducible k-points): 17 s on 4 vCPUs (AMD EPYC).", "Together these used 45 vCPU-minutes."]}}